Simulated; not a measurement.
{"formula": "BAs", "space_group": "P6_3mc", "property": "orbital make-up of the electronic states", "method": {"name": "r²SCAN, with Löwdin's projections of the states", "program": "our DFT code", "known_error": "In our tests on 61 crystals, our DFT code and VASP agreed within 0.05 eV on a centre and 1 point on a share nine times in ten, but another choice of orbitals often changes a share by 10 to 60% of itself, and typically moves a centre by 0.1 eV, or by 0.3 for an early metal's d and 0.7 for a metal's p."}, "notes": ["Our DFT code projects the states on free atoms' orbitals, made orthogonal by Löwdin's method, and our own script averages over energy, so counts and shares are approximate.", "A shell's centre is the mean energy of the middle 80% of its filled states, over all its element's atoms, and its marks are the means around their 10% and 90% points. Its count includes its share of the bonds, so a formally empty shell has one too.", "Energies are from the valence-band top, and states are counted down to −17 eV. A shell may have gaps between its marks, so its centre is a mean and needn't be a level. Weight in a distant band can pull a mark far out, and the centre too.", "The shares of the highest filled and the lowest empty state are means over any states that are degenerate with them. Those within 0.3 eV can differ, since a flatter band nearby can outweigh that state.", "The remaining notes are on the crystal's structure and ground state.", "The gap in r²SCAN is typically 20 to 30% too narrow, by our tests."], "caution": "Some of these results are doubtful; see the notes after them.", "values": {"filled_shells": {"B 2p": {"electrons_per_atom": 2.6, "centre_eV": null, "lower_mark_eV": null, "upper_mark_eV": -2.1}, "As 4s": {"electrons_per_atom": 1.3, "centre_eV": -12.64, "lower_mark_eV": -15.0, "upper_mark_eV": -7.0}, "As 4p": {"electrons_per_atom": 3.1, "centre_eV": -5.18, "lower_mark_eV": -9.6, "upper_mark_eV": -2.3}}, "shares_within_0.3_eV_of_the_valence_band_top_percent": {"B 2p": 54, "As 4p": 44, "the rest": 1}, "shares_within_0.3_eV_of_the_conduction_band_bottom_percent": {"B 2p": 28, "As 4p": 19, "As 4s": 15, "the rest": 37}, "shares_of_the_highest_filled_state_percent": {"B 2p": 55, "As 4p": 43, "the rest": 1}, "shares_of_the_lowest_empty_state_percent": {"B 2p": 26, "As 4p": 18, "As 4s": 16, "the rest": 40}}, "structure": {"cell": {"a": 3.366, "c": 5.574}, "sites": [["B", "2b", "1/3", "2/3", 0], ["As", "2b", "1/3", "2/3", 0.3742]], "relaxed_in": "r²SCAN", "starting_structure": "a calculated one from the Alexandria database"}, "ground_state": {"method": "r²SCAN", "program": "our DFT code", "energy_above_hull_meV_per_atom": 30, "magnetic_order": "none"}, "notes_on_the_results": {"notes": ["Part of B 2p lies far down, among the s bands, which pull its lower mark down to −12.8 eV, and can pull its centre too, which comes out at −5.30 eV, so neither is given as a value.", "The rest of the states lies in shells that aren't named, such as most elements' outer s, or in no orbital, as between the atoms. At the lowest empty state it is so large that the named shells are a poor description.", "The remaining notes are on the crystal's structure and ground state.", "Another structure of this formula, a measured one (COD 9008833) in space group F-43m, lies 12 meV per atom below the crystal."]}, "run_times": {"this_property": ["Our DFT code, r²SCAN single point with density of states (4 atoms, 405 k-points, 3,610-point k-mesh for the density of states): 11 s on 4 vCPUs (AMD EPYC)."]}}